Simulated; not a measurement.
{"formula": "Cs2InV2F7", "space_group": "I4/mmm", "property": "effective masses", "method": {"name": "r²SCAN+U without spin–orbit coupling or phonons, as the bare bands' conductivity masses, averaged over each edge's carriers at 300 K", "program": "The DFT code and BoltzTraP2 26.3.1"}, "notes": ["A carrier's mass is the harmonic mean over directions.", "The distance to the next band is the least at one k-point, among the states within 0.1 eV of the edge.", "The masses are averaged over magnetic domains.", "Spin–orbit coupling on its heavy atoms can change the masses markedly.", "The moments are held in their order, which a real crystal may have lost at 300 K. Another order, even of nearly the same energy, can halve or double a heavy mass.", "Values are capped at 50 mₑ. A heavier mass is only rough, and the interpolation's noise can make it far too light.", "These masses can depend strongly on the U, and with the same U two codes differed by a quarter in one of our tests. Real carriers in such a crystal may hop as small polarons, which are left out.", "The remaining notes are on the crystal's structure and ground state.", "In our tests on five chlorides and bromides, the gap in r²SCAN with a U was up to 1.5 eV too narrow. We have tested no fluoride, whose gap may be several eV too narrow.", "r²SCAN+U can choose the wrong magnetic order, or give one to a crystal that really has none."], "caution": "Some of these results are doubtful; see the notes after them.", "values": {"electron_mass_mₑ": 0.71, "electron_masses_by_direction_mₑ": {"in the ab plane": 0.48, "along c": "over 50"}, "electron_density_of_states_mass_mₑ": 2.5, "effective_density_of_conduction_states_at_300_K_per_cm3": 9.7e+19, "distance_to_the_next_conduction_band_of_its_spin_eV": 0.0, "hole_mass_mₑ": "over 50", "hole_masses_by_direction_mₑ": {"in the ab plane": "over 50", "along c": "over 50"}, "hole_density_of_states_mass_mₑ": 48, "effective_density_of_valence_states_at_300_K_per_cm3": 8.2e+21, "distance_to_the_next_valence_band_of_its_spin_eV": 0.0}, "structure": {"cell": {"a": 4.234, "c": 23.192}, "sites": [["Cs", "4e", 0, 0, 0.1855], ["In", "2a", 0, 0, 0], ["V", "4e", 0, 0, 0.4098], ["F", "2b", 0, 0, 0.5], ["F", "4e", 0, 0, 0.32], ["F", "8g", 0, 0.5, 0.0905]], "relaxed_in": "r²SCAN+U (U = 1 eV on V)", "starting_structure": "a calculated one from the Alexandria database"}, "ground_state": {"method": "r²SCAN+U", "program": "dft", "energy_above_hull_meV_per_atom": 96, "magnetic_order": "antiferromagnetic"}, "notes_on_the_results": {"notes": ["Electrons: 0.48 mₑ in the ab plane and over 1300 along c, with a harmonic mean of 0.71. Their density-of-states mass, with all bands and valleys, is 2.46 mₑ. Two bands of one spin meet at the edge, to within 5 meV.", "Holes: 74 mₑ in the ab plane and 410 along c, with a harmonic mean of 100. Their density-of-states mass, with all bands and valleys, is 47.6 mₑ. Two bands of one spin meet at the edge, to within 5 meV.", "The magnetic cell is twice as large as the crystal's primitive cell. That folds the bands, so the next band can be the same one, brought from another wavevector.", "A check of the slopes at some points suggests that the interpolation makes the holes about 8% too heavy."], "on_the_method": {"known_error": "We have no test on magnets or on bands as narrow as its holes', whose masses depend strongly on the functional and the U, and whose real carriers often hop as small polarons."}}, "run_times": {"this_property": ["r²SCAN+U single point with band energies, 7 runs (24 atoms, 100 k-points, spin-polarised): from 17 s (bands at 2 k-points) to 3.5 min (bands at 320 k-points) on 16 vCPUs (Intel Xeon), summing to 14 min.", "BoltzTraP2, band interpolation and Boltzmann transport (24 atoms, 16 bands, 671 irreducible k-points): 13 s on 4 vCPUs (AMD EPYC).", "Together these used 3.7 vCPU-hours."]}}